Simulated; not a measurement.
{"formula": "BaSrCa2Sb2O", "space_group": "I4mm", "property": "lattice thermal conductivity", "of": {"temperature_K": 600}, "method": {"name": "the phonons' Boltzmann equation with three-phonon, four-phonon and isotope scattering, and wave-like tunnelling between branches, on forces from r²SCAN+rVV10", "program": "The DFT code, phono3py 4.13 and FourPhonon 1.3, with our own scripts for the force constants", "known_error": "In our test of r²SCAN near 300 K on 7 crystals with such strongly damped phonons, it was typically a factor of 1.4 from the measured value, and mostly too low."}, "notes": ["Ba and Sr are ordered here on sites with like surroundings, over which a real sample may mix them at random. The conductivity is the ordered model's. Scattering by disorder is left out, so the disordered alloy's may be several times lower, above all where it mixes unlike masses.", "The conductivity is a mean over directions, for the perfect lattice as it is at 0 K, whether or not that survives to this temperature.", "The force constants were fitted to the forces in 148 randomly displaced supercells, with Born charges found by perturbation theory with r²SCAN.", "The strongest bonds set the cubic forces' share, which says little of a loosely held atom.", "The carriers' medians are weighted by the heat that each mode carries, and that of the free path needn't be the product of the other two. These medians follow whichever modes still carry the heat, so more scattering can raise them.", "The carriers' speed along a direction is only its part that way, and the figures that name no direction are of the mean.", "Branches are counted from the lowest at each wavevector.", "The phonons' mesh has 1,350 wavevectors, and a listed mode's share of the heat is that of all its equivalent wavevectors together. The modes nearest Γ also stand for the longer waves that the mesh misses, so their shares, and those of the lowest frequencies, depend on the mesh.", "Tunnelling between branches is in the conductivity, and is left out of the shares of the heat and of the medians.", "An element's sites are numbered in the order in which the structure lists them.", "Wavevectors q are in the reciprocal axes of the conventional cell.", "The values leave out spin–orbit coupling.", "The remaining notes are on the crystal's structure and ground state.", "Without spin–orbit coupling, a narrow gap in r²SCAN+rVV10 of a compound of Sb, Te, Hg or Tl can be too wide as well as too narrow.", "With spin–orbit coupling a gap in r²SCAN+rVV10 is usually too narrow, so it needn't be nearer the real one than the gap without."], "caution": "Some of these results are doubtful; see the notes after them.", "values": {"conductivity_W_per_m_K": 1.9, "conductivity_by_axis_W_per_m_K": {"a": 2.4, "b": 2.4, "c": 0.9}, "isotopically_pure_conductivity_W_per_m_K": 1.9, "conductivity_in_100_nm_grains_W_per_m_K": 1.5, "conductivity_by_axis_within_one_100_nm_grain_W_per_m_K": {"a": 1.9, "b": 1.9, "c": 0.59}, "frequency_below_which_heat_is_carried_in_100_nm_grains_cm-1": {"50%": 56, "90%": 182}, "percent_of_heat_by_the_lowest_three_branches_in_100_nm_grains": 66, "lattice_thermal_diffusivity_mm2_per_s": 1.3, "isochoric_heat_capacity_MJ_per_m3_K": 1.42, "heat_carriers": {"median_free_path_nm": 16, "median_speed_km_per_s": 2.4, "median_lifetime_ps": 7.2, "percent_of_heat_capacity_that_carries_half_the_heat": 1.3}, "heat_carriers_along_the_best_direction": {"median_speed_km_per_s": 2.0, "median_lifetime_ps": 6.3, "percent_of_heat_capacity_that_carries_half_the_heat": 1.1}, "heat_carriers_along_the_worst_direction": {"median_speed_km_per_s": 1.8, "median_lifetime_ps": 15, "percent_of_heat_capacity_that_carries_half_the_heat": 0.14}, "frequency_below_which_heat_is_carried_cm-1": {"50%": 46, "90%": 159}, "percent_of_heat_by_frequency_cm-1": {"0 to 25": 24, "25 to 50": 30, "50 to 75": 22, "75 to 100": 7, "100 to 125": 4, "125 to 150": 3, "150 to 175": 3, "175 to 200": 2, "200 to 225": 2, "over 225": 4}, "percent_of_heat_by_branch": {"1": 25, "2": 26, "3": 23, "4": 4, "5": 3, "6": 1, "7 to 21": 18}, "modes_that_carry_the_most_heat": [{"branch": 1, "at": "q = (1/15, 0, 0)", "equivalent_wavevectors": 4, "frequency_cm-1": 11, "speed_km_per_s": 2.4, "lifetime_ps": 150, "percent_of_heat": 4.5}, {"branch": 3, "at": "q = (1/15, 0, 0)", "equivalent_wavevectors": 4, "frequency_cm-1": 20, "speed_km_per_s": 4.3, "lifetime_ps": 35, "percent_of_heat": 3.5}, {"branch": 3, "at": "q = (1/15, 0, 1/3)", "equivalent_wavevectors": 8, "frequency_cm-1": 31, "speed_km_per_s": 3.8, "lifetime_ps": 16, "percent_of_heat": 2.9}, {"branch": 3, "at": "q = (1/15, 1/15, 1/3)", "equivalent_wavevectors": 8, "frequency_cm-1": 38, "speed_km_per_s": 4.1, "lifetime_ps": 13, "percent_of_heat": 2.1}, {"branch": 2, "at": "q = (1/15, 0, 1/3)", "equivalent_wavevectors": 8, "frequency_cm-1": 21, "speed_km_per_s": 2.8, "lifetime_ps": 21, "percent_of_heat": 2.0}, {"branch": 3, "at": "q = (2/15, 1/15, 1/3)", "equivalent_wavevectors": 16, "frequency_cm-1": 52, "speed_km_per_s": 3.9, "lifetime_ps": 7.8, "percent_of_heat": 2.0}, {"branch": 1, "at": "q = (1/15, 1/15, 0)", "equivalent_wavevectors": 4, "frequency_cm-1": 15, "speed_km_per_s": 2.4, "lifetime_ps": 63, "percent_of_heat": 1.8}, {"branch": 2, "at": "q = (0, 0, 1/3)", "equivalent_wavevectors": 2, "frequency_cm-1": 14, "speed_km_per_s": 2.1, "lifetime_ps": 94, "percent_of_heat": 1.8}], "heat_capacity_weighted_anharmonic_linewidth_percent_of_frequency": 5.6, "cubic_forces_at_classical_thermal_displacements_percent_of_harmonic": 22, "four_phonon_percent_of_heat_carrying_phonons_scattering": 14, "tunnelling_percent_of_conductivity": 8}, "structure": {"cell": {"a": 4.823, "c": 17.336}, "sites": [["Ba", "2a", 0, 0, 0], ["Sr", "2a", 0, 0, 0.3303], ["Ca", "4b", 0, 0.5, 0.1719], ["Sb", "2a", 0, 0, 0.5415], ["Sb", "2a", 0, 0, 0.8003], ["O", "2a", 0, 0, 0.1794]], "relaxed_in": "r²SCAN+rVV10", "starting_structure": "a calculated one from the Open Quantum Materials Database"}, "ground_state": {"method": "r²SCAN+rVV10", "program": "dft", "energy_above_hull_meV_per_atom": 4, "magnetic_order": "none"}, "notes_on_the_results": {"notes": ["The conductivity would be 19% higher without four-phonon scattering, and 1% lower in the relaxation-time approximation.", "Our own correction for the longest sound waves, which phono3py's mesh samples poorly, gives 10% of the conductivity.", "The grains' walls are taken to scatter every phonon. The conductivity in grains includes 0.15 W/(m K) of tunnelling, which was calculated again with the walls' scattering added to the modes' widths. The values by axis within one grain include tunnelling.", "Tunnelling isn't calculated again for the mean values without four-phonon scattering and with one isotope of each element, but is held at 0.15 W/(m K).", "By the fitted force constants, the lowest optical mode at Γ is 66 cm⁻¹, moving the atoms mostly perpendicular to c, with 50% of its kinetic energy on Sb (33% on Sb2 and 17% on Sb1), 33% on Ba and 15% on Sr; and the lowest mode of the waves that double the cell, at the zone-boundary point q = (0, 0, 1), is 32 cm⁻¹, moving the atoms mostly perpendicular to c, with 47% of its kinetic energy on Sb (24% on Sb1 and 23% on Sb2), 25% on Ba and 15% on Ca. Under 40 cm⁻¹ the fit can be off by tens of cm⁻¹, and can hide a weak instability. A mode can be low because its atoms are heavy, so these shares needn't show which atom is held most loosely.", "At 600 K its phonons are strongly damped. Heat then also shifts their frequencies, which is left out, and can change the value by a third or more.", "A separate calculation of its harmonic spectrum, by frozen waves, found no imaginary mode at its own wavevectors."]}, "run_times": {"this_property": ["Drawing of randomly displaced supercells: 1 s on 4 vCPUs (AMD EPYC).", "r²SCAN+rVV10 single point, 84 runs: from 8 s (21 atoms, 16 k-points) to 21 s (35 atoms, 3×3×3 k-mesh) on 16 vCPUs, summing to 16 min.", "r²SCAN+rVV10 single point, 68 runs: from 19 s (21 atoms, 12 k-points) to 30 s (28 atoms, 8 k-points) on 4 vCPUs (AMD EPYC), summing to 28 min.", "r²SCAN DFPT permittivity and Born charges with their ground state (7 atoms, 147 k-points, 588-point k-mesh for the density and further k-points of its own for the field's response): 48 s on 16 vCPUs (AMD EPYC).", "phono3py and FourPhonon, phonon Boltzmann transport with three-phonon scattering and randomly sampled four-phonon processes, after a fit of force constants to given forces (7 atoms, 1,350 three-phonon q-points): 3.3 min on 16 vCPUs (AMD EPYC).", "Together these used 7.2 vCPU-hours."]}}